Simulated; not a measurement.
{"formula": "NiZnSb", "space_group": "F-43m", "property": "dilute substitutional solute", "of": {"solute": "Zr"}, "method": {"name": "r²SCAN supercell, relaxed in a fixed cell and corrected for its strain", "program": "dft", "known_error": "In pure non-magnetic metals, plain r²SCAN missed 22 measured heats of solution by 0.13 eV on average and up to 0.5, 32 changes of volume by 0.6 Å³ and up to 3.8, with transition metals' the worst, and 18 bindings with a vacancy by 0.07 eV and up to 0.2, and all three heats at saturation were 0.3 to 0.7 eV too high; no compound was checked."}, "notes": ["One atom of Zr took the place of one of Zn or Sb or Ni in a supercell of 48 atoms that repeats every 10.2 Å, and the atoms were relaxed in the fixed cell. Each of three unlike sites was calculated.", "The values leave out spin–orbit coupling."], "values": {"replaces": "Zn", "heat_of_solution_from_its_element_eV": -1.55, "chemical_potential_of_the_replaced_atom_for_that_heat_from_its_element_eV": -0.22, "heat_of_solution_at_saturation_eV": 0.41, "change_of_volume_Å3_per_solute_atom": 9.5}, "structure": {"cell": {"a": 5.882}, "sites": [["Ni", "4a", 0, 0, 0], ["Zn", "4c", 0.25, 0.25, 0.25], ["Sb", "4d", 0.75, 0.75, 0.75]], "relaxed_in": "r²SCAN", "starting_structure": "a calculated one from the Materials Project"}, "ground_state": {"method": "r²SCAN", "program": "dft", "energy_above_hull_meV_per_atom": 0, "magnetic_order": "none"}, "notes_on_the_results": {"notes": ["Its heat of solution on Zn is −1.55 eV, counted from ω-Zr (space group P6/mmm, lower in r²SCAN than its usual form), so dissolving it gives off heat. That is for the growth of the host that favours the solute most, with a chemical potential, counted from the element at 0 K, of −0.22 eV for Zn, in equilibrium with solid NiSb from the Materials Project. The heat would be 0.20 eV on Sb and 1.33 eV on Ni, in the growth that favours each. So those differences needn't be site preferences. The Zr prefers the site of Zn to that of Sb by 1.75 eV where the host is grown poorest in Zn, the site of Zn to that of Sb by 1.69 eV where it is poorest in Sb, and the site of Zn to that of Sb by 1.76 eV where it is poorest in Ni. At saturation the heat on Zn is 0.41 eV, with chemical potentials, counted from the elements at 0 K, of −1.85 eV for Zr and −0.10 eV for Zn, in equilibrium with solid ZnSb₂ (structure by analogy), solid Ni₂Zn₁₁ from the Materials Project and solid Zr₃Ni₄Sb₄ from OQMD. That heat depends on how stable solid ZnSb₂ and solid Zr₃Ni₄Sb₄ really are, for which only a predicted structure was used. The higher the heat at saturation, the less dissolves.", "With the Zr on Zn, relaxing moves the nearest atoms: 4 Ni by 0.03 Å outwards; 6 Sb by 0.04 Å outwards. The Zr stays on the site, and as nearest neighbours has 4 Ni at 2.57 Å and 6 Sb at 2.99 Å. By the cell's stress and the host's bulk modulus, each atom of Zr would swell the crystal by 9.5 Å³, or 56% of a mean atom's volume. For the fixed cell's strain, 0.02 eV has been taken off its energy there. The Zr has next to no moment.", "On Sb the Zr would change the volume by +1.4 Å³, and has 4 Ni at 2.54 Å and 6 Zn at 2.93 Å. On Ni it would change the volume by +25.3 Å³, and has 4 Sb at 2.76 Å and 4 Zn at 2.83 Å.", "No site between the atoms was calculated. Each cell was relaxed again after the Zr had been pushed 0.3 Å off its place, so that no symmetry could hold it. That gained no more than 0.02 eV. A lower form may still have been missed. Zero-point motion and the entropy of vibrations are left out."]}, "run_times": {"this_property": ["Choice of a supercell: 2 s on 16 vCPUs (Intel Xeon).", "r²SCAN single point, 3 runs (3 atoms, 3,456 k-points): 9 to 10 s each on 4 vCPUs (AMD EPYC), summing to 28 s.", "r²SCAN single point, 6 runs (48 atoms): from 24 s (3×3×3 k-mesh, spin-polarised) to 47 s (6×6×6 k-mesh) on 16 vCPUs (AMD EPYC), summing to 3.7 min.", "r²SCAN relaxation in a fixed cell, 9 runs (48 atoms, 3×3×3 k-mesh): from 16 s (4 steps) to 84 s (6 steps) on 16 vCPUs (AMD EPYC), summing to 5.8 min.", "Together these used 2.6 vCPU-hours.", "Its runs, timed or not, include those on the perfect crystal, but not any shared ones behind its elements' energies and its competing phases."]}}